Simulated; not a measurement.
{"formula": "PbCrO4", "space_group": "P2_1/c", "property": "a calculation that gave no result", "of": "the paramagnet's gap, local moments and mass enhancement, from its d electrons' repulsion", "method": {"name": "DFT+DMFT, starting from the crystal as relaxed in r²SCAN", "program": "Quantum ESPRESSO 7.5", "settings": {"double_counting": "following", "bands": "pbesol", "kelvin": 600, "anion_u": true}, "in_general": "Dynamical mean-field theory solves open d shells' density–density repulsion by quantum Monte Carlo, without magnetic order, spin–orbit coupling or correlations between atoms. It starts from DFT, with a fixed U lowering anions' p levels. U is from linear response (±0.5 eV), and J 70% of the atom's. Gaps are mostly within 1 eV of measurement (Fe₂O₃'s is nearly doubled), γ within about threefold. Some Mott insulators stay metallic. This calculation starts from PBEsol's bands. In our tests its gaps on r²SCAN's and PBEsol's bands differed by up to about 0.8 eV, either way. On r²SCAN's its γ was lower in 9 of 10 metals, typically by 15%, and so further below measurement in 8. On r²SCAN's bands over a third of the high-spin oxides of Mn, Fe and Co didn't settle, and so got no values. On PBEsol's, the fluoride MnF₂'s gap is 2 to 4 eV too narrow. Quantum ESPRESSO gives the bands and U. TRIQS gives the orbitals and lattice sums, and w2dynamics the Monte Carlo, which TRIQS repeats. Our own scripts run the loop, fit the self-energy, and derive gaps, masses and γ."}, "notes": ["Its times may leave out other runs that it had begun."], "structure": {"cell": {"a": 6.805, "b": 7.437, "c": 8.741, "beta": 127.18}, "sites": [["Pb", "4e", 0.1803, 0.1406, 0.2825], ["Cr", "4e", 0.3206, 0.6649, 0.2013], ["O", "4e", 0.1437, 0.6556, 0.6267], ["O", "4e", 0.1936, 0.509, 0.2486], ["O", "4e", 0.3472, 0.5995, 0.0333], ["O", "4e", 0.3983, 0.2113, 0.1125]], "relaxed_in": "r²SCAN", "starting_structure": "a measured one from the Crystallography Open Database"}, "notes_on_the_results": {"notes": ["In PBEsol without spin, the d shell of Cr has under 0.25 states in the nearest 1.5 eV of the filled bands or of the empty ones. That is this method's cut-off, so it finds no open shell to correlate."]}, "run_times": {"this_calculation": ["Quantum ESPRESSO, PBEsol ground state with its orbital projections (24 atoms): 40 s on 16 vCPUs (AMD EPYC)."]}}